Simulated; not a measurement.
{"formula": "Y3CuSiS7", "space_group": "P6_3", "property": "refractive index and optical absorption", "method": {"name": "r²SCAN by independent particles, moved to HSE06's gap, without excitons, local fields, phonons or spin–orbit coupling", "program": "dft", "known_error": "In our tests on 54 crystals with direct gaps over 1.2 eV, it missed the refractive index measured below the gap by 3% on average, while Abbe numbers were about a quarter too high, and absorption near the edge was often only half the measured."}, "notes": ["The onsets share the error of HSE06's gap. In our tests on 80 compounds of Cu or Ag, HSE06 missed the measured gap by 0.35 eV on average, and was usually too narrow.", "Coordinates of k are in the reciprocal axes of the conventional cell.", "The remaining notes are on the crystal's structure and ground state.", "r²SCAN puts Cu's and Ag's filled d levels too high, so such a compound's gap is typically 0.6 to 1.1 eV too narrow, and can close."], "values": {"refractive_index_at_long_wavelengths": 2.56, "electronic_permittivity": 6.54, "refractive_index_at_589_nm": 2.7, "refractive_index_at_589_nm_by_polarisation": {"across c": 2.73, "along c": 2.64}, "birefringence_at_long_wavelengths": 0.07, "birefringence_at_589_nm": 0.094, "abbe_number": 14, "onset_of_direct_absorption_at_1_per_μm_eV": 3.19, "onset_above_band_gap_eV": 0.45, "onset_of_direct_absorption_at_10_per_μm_eV": 3.72, "direct_absorption_at_589_nm_per_μm": 0, "efficiency_of_an_ideal_solar_cell_0.5_μm_thick_by_direct_absorption_percent": 2.7}, "structure": {"cell": {"a": 9.889, "c": 5.702}, "sites": [["Y", "6c", 0.1285, 0.3573, 0], ["Cu", "2a", 0, 0, 0.4549], ["Si", "2b", "1/3", "2/3", 0.5889], ["S", "2b", "1/3", "2/3", 0.2207], ["S", "6c", 0.0936, 0.2564, 0.4714], ["S", "6c", 0.1074, 0.5839, 0.7375]], "relaxed_in": "r²SCAN", "starting_structure": "a calculated one from the Materials Project"}, "ground_state": {"method": "r²SCAN", "program": "dft", "energy_above_hull_meV_per_atom": 0, "magnetic_order": "none"}, "notes_on_the_results": {"notes": ["Every transition is moved up by 0.70 eV, which makes the least direct gap 2.96 eV, as in HSE06. The band gap in HSE06 is 2.74 eV, and without phonons nothing is absorbed between the two.", "The transition across r²SCAN's least direct gap, at a point near k = (0.32, 0.24, 0), is weak: its Kane energy 2|p|²/m is 0.01 eV, as a mean over polarisations (0.02 across c and 0.00 along c). The first transition at that point whose mean Kane energy is 1 eV or more lies 1.25 eV higher.", "Some polarisation reaches 1 per μm at 3.18 eV, and at 3.45 eV all of them do, a spread of 0.27 eV. By axis, it is first reached at 3.18 eV across c and 3.45 eV along c.", "Up to 10 eV, the mean ε₂, smoothed, has a peak of 10 at 6.6 eV.", "Sunlight (AM1.5G) offers 3.6 mA/cm² above the band gap of 2.74 eV, of which a film 500 nm thick on a mirror, with no reflection at its front, absorbs 1.2 by direct transitions. With only the radiative loss of a perfect absorber with that gap, a film's efficiency would be 2.7%."]}, "run_times": {"this_property": ["HSE06 single point with band energies (24 atoms, 36 k-points, bands at 2 k-points): 4.8 min on 16 vCPUs (AMD EPYC).", "r²SCAN single point with independent-particle optics, 2 runs (24 atoms, 45 k-points): 48 s (1 k-point for the optics, 69 empty bands) and 14 min (123 empty bands) on 4 vCPUs (AMD EPYC).", "Together these used 2.2 vCPU-hours."]}}